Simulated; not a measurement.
{"material": "amorphous Sb₄₀Ge₂₅Te₃₅", "family": "selector and phase-change alloys", "design": {"base": "Ge", "second": "Te", "second_percent": 35, "third": "Sb", "third_percent": 40, "fourth": null, "fourth_percent": 0}, "nominal_atomic_percent": {"Ge": 25.0, "Sb": 40.0, "Te": 35.0}, "method": "One cell of this glass, which learned potentials quenched from the melt and DFT then relaxed. One cell's values scatter about the glass's. The melts were cooled under a load, which was chosen to bring six trial glasses near their measured densities. So fast a quench leaves more disorder than a real glass has, and the composition may really crystallise or unmix. VASP then calculated the cells in r²SCAN+rVV10 at one k-point, without spin. A cell counts as relaxed if no force is over 0.15 eV/Å. A learned potential proposes how the ions follow a strain or a field, and directions in which it slides are pinned. That can leave one cell's modulus a fifth too high. The moduli are Voigt's averages, an upper bound. Neighbours are counted within 0.4 Å of the sum of their covalent radii but not across four-membered rings, and their means are over the atoms. The mean bond length averages each kind of bond's median. The formation energy is from the elements' crystals and molecules, whose runs had their own cutoff and k-meshes, with no correction. The electrons' responses are plain r²SCAN's. The spectrum is of independent electrons on a finer mesh, with the empty bands raised by HSE06's shift. Tauc's line is fitted where α is 100,000 to 400,000 per cm. The index is at 1550 nm, from that spectrum alone. The index leaves out the defects' absorption, below the Tauc gap or under 0.25 eV in r²SCAN. A nearly gapless cell's index can be a fifth from the others'.", "check_against_measurements": {"summary": "Against measurements on chalcogenide films and glasses, this method's mean error, and its root-mean-square error in a change, were: density 3% low and 4% (32 cases, and 1 with no value); Young's modulus 14% low and 20% (32 cases); index 7% high and 11% (18 cases); dielectric constant κ 4% high and 24% (8 cases, and 2 with no value); Tauc gap 22% low and 29% (27 cases). Over amorphous materials of all sorts, they were 1% high and 2% for 50 bond lengths, and 1% high and 13% for 53 coordination numbers. Between like materials the Tauc gap did no better than predicting no change. There were too few cases to judge dielectric constant κ. No formation energy or thermal conductivity was compared.", "properties": {"density": {"bar": "met", "least_change_taken_as_resolved": "10%"}, "Young's modulus": {"bar": "missed, with an error in a change of 20%, against a bar of 13% and 44% for predicting no change", "least_change_taken_as_resolved": "22%"}, "refractive index": {"bar": "missed, with an error in a change of 11%, against a bar of 3.5% and 22% for predicting no change", "least_change_taken_as_resolved": "13%"}, "mean bond length": {"bar": "missed, with an error in a change of 2.7% among films, against a bar of 2% and 22% for predicting no change", "least_change_taken_as_resolved": "4%"}, "mean coordination number": {"bar": "missed, with an error in a change of 13% (15% among films), against a bar of 10% and 69% for predicting no change", "least_change_taken_as_resolved": "17%"}}, "failed": {"Tauc gap, between like materials": "an error in a change of 29%, against a bar of 9% and 24% for predicting no change"}}, "doubts": ["Its gap in r²SCAN is under 0.25 eV on the spectrum's finer mesh, and defect levels often inflate such a cell's ε∞, which here is 26.4."], "atoms_in_the_cell": {"Ge": 25, "Sb": 40, "Te": 35}, "density_g_per_cm3": 5.794, "youngs_modulus_gpa": 29.473, "mean_coordination": 2.98, "mean_bond_length_angstrom": 2.764, "formation_energy_ev_per_atom": 0.077, "refractive_index": 5.462, "tauc_gap_ev": 0.26, "bulk_modulus_gpa": 22.08, "shear_modulus_gpa": 11.535, "electronic_dielectric_constant": 26.436, "hse06_gap_between_levels_at_gamma_ev": 0.533, "failures": [], "structure_from_the_learned_potential": {"cubic_cell_side_angstrom": 14.61, "positions_angstrom": {"Ge": [[5.945, 9.638, 3.186], [10.612, 11.283, 0.322], [7.913, 4.33, 8.926], [13.279, 12.741, 11.356], [4.865, 0.608, 13.667], [12.257, 9.854, 1.424], [7.924, 4.189, 2.471], [4.905, 1.917, 10.362], [4.245, 13.268, 5.962], [7.259, 1.371, 6.55], [2.647, 0.87, 10.623], [3.205, 0.803, 6.543], [10.495, 6.475, 4.816], [11.438, 11.618, 12.624], [6.814, 0.494, 11.206], [3.837, 6.209, 9.378], [11.501, 4.022, 10.562], [9.421, 10.617, 4.855], [6.508, 12.343, 5.996], [2.146, 0.146, 1.703], [6.54, 7.762, 10.637], [9.05, 8.795, 12.529], [1.585, 0.508, 8.425], [14.454, 13.394, 7.938], [14.389, 14.152, 13.058]], "Sb": [[12.008, 13.844, 9.118], [5.504, 3.77, 1.392], [13.6, 5.765, 7.453], [11.649, 12.014, 5.61], [11.489, 3.371, 1.886], [10.54, 8.724, 3.296], [11.525, 7.732, 7.012], [4.478, 4.062, 4.48], [1.239, 4.751, 1.818], [7.471, 11.868, 3.548], [5.79, 10.178, 7.385], [1.197, 7.017, 6.066], [2.207, 5.648, 13.826], [8.916, 1.811, 3.186], [11.471, 11.045, 8.318], [6.214, 13.636, 0.777], [7.811, 5.84, 4.622], [12.518, 4.831, 4.142], [0.679, 1.963, 12.124], [1.962, 9.029, 2.258], [3.698, 13.417, 11.964], [7.013, 12.047, 13.0], [14.352, 10.733, 8.129], [2.293, 10.183, 4.928], [0.118, 2.722, 7.822], [12.952, 13.708, 0.765], [8.124, 13.651, 7.658], [6.58, 2.671, 13.516], [13.129, 1.947, 10.0], [10.32, 13.27, 2.054], [13.473, 3.429, 14.312], [9.649, 3.168, 12.226], [3.349, 6.409, 2.963], [12.929, 7.681, 0.021], [13.222, 1.582, 5.516], [0.079, 6.807, 9.982], [4.637, 8.557, 5.254], [4.819, 6.437, 0.496], [8.678, 0.512, 0.593], [8.257, 10.121, 0.102]], "Te": [[3.49, 12.406, 3.642], [11.648, 1.39, 13.244], [9.409, 13.039, 11.769], [2.276, 8.261, 8.438], [9.683, 5.203, 0.776], [5.12, 4.222, 11.633], [2.407, 2.07, 4.337], [0.11, 13.8, 5.365], [14.105, 6.829, 2.702], [2.968, 4.954, 6.772], [10.846, 0.282, 6.334], [2.778, 2.074, 14.529], [11.617, 9.054, 11.957], [6.419, 6.7, 8.243], [12.953, 9.285, 5.008], [7.958, 9.919, 10.44], [8.398, 8.985, 6.586], [10.195, 5.829, 9.195], [1.822, 12.774, 14.063], [4.132, 8.164, 11.463], [14.201, 1.215, 2.039], [0.373, 10.84, 10.86], [12.838, 5.465, 12.235], [4.396, 9.905, 1.031], [7.617, 7.733, 2.386], [0.945, 8.228, 13.678], [8.929, 1.631, 9.971], [5.945, 13.314, 9.417], [14.291, 11.392, 2.028], [7.911, 6.433, 12.46], [3.166, 11.759, 7.754], [8.849, 3.464, 6.494], [1.655, 4.559, 10.334], [6.292, 1.057, 4.135], [5.067, 2.474, 7.702]]}}, "structure_relaxed_by_dft": {"cubic_cell_side_angstrom": 14.73, "positions_angstrom": {"Ge": [[5.995, 9.734, 3.271], [10.835, 11.393, 0.336], [7.879, 4.331, 8.979], [13.37, 12.794, 11.414], [4.946, 0.597, 13.746], [12.435, 9.854, 1.415], [7.977, 4.221, 2.411], [4.916, 1.923, 10.481], [4.286, 13.425, 6.005], [7.353, 1.351, 6.619], [2.582, 0.899, 10.625], [3.269, 0.866, 6.585], [10.569, 6.509, 4.808], [11.547, 11.678, 12.723], [6.883, 0.512, 11.343], [3.844, 6.285, 9.471], [11.55, 4.097, 10.498], [9.464, 10.722, 4.949], [6.544, 12.451, 6.069], [2.119, 0.265, 1.614], [6.612, 7.845, 10.733], [9.17, 8.862, 12.703], [1.543, 0.53, 8.398], [14.575, 13.474, 7.942], [14.33, 14.392, 13.045]], "Sb": [[12.095, 13.777, 9.228], [5.525, 3.704, 1.404], [13.653, 5.78, 7.75], [11.745, 12.086, 5.62], [11.528, 3.449, 1.726], [10.723, 8.863, 3.423], [11.53, 7.68, 7.099], [4.53, 4.206, 4.64], [1.36, 4.717, 1.739], [7.508, 11.974, 3.61], [5.77, 10.301, 7.469], [1.08, 7.042, 6.263], [2.439, 5.77, 13.922], [9.038, 1.853, 3.132], [11.647, 11.044, 8.325], [6.339, 13.738, 0.787], [7.905, 5.839, 4.586], [12.572, 4.819, 4.044], [0.564, 2.047, 11.993], [1.943, 9.109, 2.39], [3.593, 13.556, 12.033], [7.132, 12.105, 13.173], [14.504, 10.779, 8.115], [2.317, 10.335, 4.996], [0.044, 2.746, 7.764], [13.192, 13.829, 0.825], [8.174, 13.735, 7.793], [6.704, 2.652, 13.671], [13.147, 1.935, 9.946], [10.556, 13.442, 1.998], [13.583, 3.499, 14.329], [9.684, 3.216, 12.203], [3.37, 6.366, 3.044], [13.177, 7.675, 0.018], [13.168, 1.551, 5.54], [0.017, 6.926, 10.264], [4.654, 8.693, 5.356], [4.975, 6.466, 0.641], [8.795, 0.504, 0.55], [8.456, 10.238, 0.179]], "Te": [[3.497, 12.541, 3.672], [11.692, 1.517, 13.323], [9.51, 13.112, 11.91], [2.222, 8.303, 8.603], [9.727, 5.291, 0.674], [5.259, 4.234, 11.793], [2.498, 2.186, 4.387], [0.014, 13.972, 5.335], [14.276, 6.728, 2.725], [2.919, 4.976, 6.893], [10.777, 0.073, 6.254], [2.858, 2.114, 14.539], [11.745, 9.088, 12.088], [6.508, 6.776, 8.319], [13.077, 9.189, 5.124], [8.097, 9.983, 10.586], [8.447, 9.102, 6.731], [10.063, 5.94, 9.305], [1.693, 13.029, 14.082], [4.191, 8.255, 11.539], [14.324, 1.386, 1.968], [0.432, 10.969, 10.85], [12.785, 5.535, 12.306], [4.386, 9.94, 1.124], [7.703, 7.831, 2.436], [1.052, 8.289, 13.793], [8.98, 1.578, 10.002], [6.071, 13.333, 9.651], [14.496, 11.269, 2.17], [7.931, 6.546, 12.619], [3.156, 11.997, 7.861], [8.957, 3.447, 6.603], [1.685, 4.702, 10.55], [6.456, 1.059, 4.183], [5.151, 2.454, 7.799]]}}, "run_times": ["melt and quench on a learned NEP in LAMMPS, and an anneal on PET-MAD-S 1.6, 6 runs (100 atoms): 1,322 to 1,473 s each on 4 vCPUs (AMD EPYC).", "r²SCAN+rVV10 relaxation in VASP, 6 runs (100 atoms): 510 to 1,568 s each on 16 vCPUs (AMD EPYC, Intel Xeon).", "r²SCAN response to a field in VASP, with no result, 3 runs: 51 to 114 s each on 16 vCPUs (AMD EPYC, Intel Xeon).", "r²SCAN+rVV10 elastic constants in VASP, 6 runs (100 atoms): 1,177 to 1,513 s each on 16 vCPUs (AMD EPYC).", "HSE06 levels in VASP, 4 runs (100 atoms): 131 to 220 s each on 16 vCPUs (AMD EPYC, Intel Xeon).", "r²SCAN optical spectrum in VASP, 4 runs (100 atoms): 686 to 1,056 s each on 16 vCPUs (AMD EPYC, Intel Xeon).", "r²SCAN response to a field in VASP (100 atoms): 4,519 s on 16 vCPUs (AMD EPYC).", "r²SCAN+rVV10 force constants in VASP (100 atoms): 596 s on 16 vCPUs (AMD EPYC)."]}